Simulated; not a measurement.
{"formula": "CoAs3", "space_group": "Im-3", "property": "relaxed structure and ground state", "method": {"name": "r²SCAN+rVV10", "program": "dft", "in_general": "The crystal is relaxed with density functional theory in a plane-wave PAW code, using r²SCAN+rVV10, with spin. That is r²SCAN, a meta-GGA functional, with the nonlocal rVV10 term for dispersion forces. DFT starts from a learned potential's guess (PET-MAD or PET-OMat) where that lies near the starting structure, and from the starting structure too where the guess goes far. A few collinear magnetic orders are tried wherever a moment survives, and the relaxation keeps the starting symmetry unless such an order lowers it. All this is at 0 K, for perfectly ordered crystals, without zero-point energy, spin–orbit coupling or a Hubbard U.", "caveats": ["r²SCAN puts the magnetic metals Cr, Fe and Co too low in energy beside many of their compounds, so one that has been made can seem unstable, most of all where that element is among its competing phases. In our tests, the formation energies of CoSb, Co₂P, Zr₂Co, HfCo₂, FeGe, FeSi and Cr₃Si lay about 0.1 to 0.2 eV per atom above measured ones, but those of Pt's alloys with Cr or Fe (CrPt₃, FePt, FePt₃ and Fe₃Pt) lay about as far below."]}, "notes": ["r²SCAN puts the magnetic metals Cr, Fe and Co too low in energy beside many of their compounds, so one that has been made can seem unstable, most of all where that element is among its competing phases. In our tests, the formation energies of CoSb, Co₂P, Zr₂Co, HfCo₂, FeGe, FeSi and Cr₃Si lay about 0.1 to 0.2 eV per atom above measured ones, but those of Pt's alloys with Cr or Fe (CrPt₃, FePt, FePt₃ and Fe₃Pt) lay about as far below."], "values": {"volume_Å3_per_atom": 17.07, "density_g_per_cm3": 6.9, "formation_energy_eV_per_atom": -0.304, "cohesive_energy_eV_per_atom": 3.85, "band_gap_eV": 0.22, "least_direct_gap_eV": 0.22, "magnetic_order": "none"}, "structure": {"cell": {"a": 8.175}, "sites": [["Co", "8c", 0.25, 0.25, 0.25], ["As", "24g", 0, 0.1508, 0.3416]], "relaxed_in": "r²SCAN+rVV10", "starting_structure": "a measured one from the Crystallography Open Database", "before_relaxation": {"space_group": "Im-3", "cell": {"a": 8.195}, "sites": [["Co", "8c", 0.25, 0.25, 0.25], ["As", "24g", 0, 0.1503, 0.3431]]}}, "measured": ["Measured at an unlisted temperature: a = 8.195 Å (Mandel and Donohue, Acta Crystallographica B 27, 2288, 1971; COD 2106188). The relaxed volume is 0.7% smaller. In the measured cell, the relaxed fractional coordinates put every atom within 0.02 Å of its measured place."], "notes_on_the_results": {"notes": ["Relaxed CoAs₃: space group Im-3, 16 atoms in the primitive cell, 17.07 Å³ per atom, 6.90 g/cm³", "Neighbours: Co has 6 As at 2.32 Å [CoAs₆ octahedron, angles 85 to 95°]. As has 2 Co at 2.32 Å and 2 As at 2.47 and 2.59 Å.", "Formation energy: −0.304 eV per atom, from ferromagnetic fcc Co (space group Fm-3m, lower in r²SCAN+rVV10 than its usual form) and grey As (space group R-3m).", "Magnetism: no moments survive from a start with parallel spins.", "Band gap (r²SCAN+rVV10): 0.22 eV, direct, at Γ."]}, "run_times": {"this_calculation": ["r²SCAN+rVV10 single point, 4 runs (16 atoms): from 5 s (4×4×4 k-mesh, light settings) to 30 s (32 k-points, spin-polarised) on 4 vCPUs (AMD EPYC), summing to 61 s.", "r²SCAN+rVV10 relaxation (16 atoms, 4×4×4 k-mesh, 5 steps): 19 s on 16 vCPUs (AMD EPYC).", "r²SCAN+rVV10 single point with band energies (16 atoms, 5×5×5 k-mesh, bands at 35 k-points): 7 s on 16 vCPUs (AMD EPYC).", "r²SCAN+rVV10 single point with band energies, 2 runs (16 atoms, 5×5×5 k-mesh): 12 s (bands at 2 k-points) and 14 s (bands at 16 k-points) on 4 vCPUs (AMD EPYC).", "Together these used 13 vCPU-minutes."]}}